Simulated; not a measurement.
{"step": "CHCHCHCHC* → CHCHCHCH* + C*", "face": "tetragonal MoSi₂(112)", "about": "Part of a network of reactions for the thermal atomic layer deposition of MoSi2 on itself. The slab was cut from the crystal at rev-vdW-DF2's lattice (a = 3.215, c = 7.867 Å), and is 8.3 Å thick, with its lowest 57% of atoms held and Si outermost. In rev-vdW-DF2 it had the lowest surface energy of 19 endings of 9 low-index faces that aren't polar, each in its smallest cell, at chemical potentials midway between those of the film's equilibria with its two neighbouring solids. In rev-vdW-DF2's tests of this slab with Cl, CO and an adatom, a finer k-mesh than the energies' moved an energy of adsorption by up to 0.02 eV (1.8%), a wider cell (where the site was the same) by 0.03 eV (2.3%), and more held layers by 0.09 eV (7.4%), where the percentages are of those energies' mean size. Its outer atoms shift off their symmetric places, in patterns that lie within 0.02 eV a cell of one another. The film is taken to be this form of the crystal, though it may grow in another, or be amorphous.", "method": "Plane-wave PAW DFT in our DFT code. rev-vdW-DF2 made the structures and vibrations, from starts that learned potentials proposed, and r²SCAN+rVV10, optB88-vdW and RPBE are single points on those structures. optB88-vdW is close kin to rev-vdW-DF2, so their agreement shows little, and RPBE has no dispersion, so it binds large fragments too weakly. A star marks what is adsorbed. Each fragment is alone in its cell on a clean face, where a film that grows is crowded and rough. Energies are electronic, with no zero-point energy unless they say so. The slab is Mo24Si60, with its lowest 48 atoms held, in a cell of 1.24 nm² by 25 Å, with a dipole correction. Its k-mesh is 2×2 shifted for structures and 3×3 for energies, which are extrapolated from a Gaussian smearing of 0.2 eV. Each energy had a search for lower electronic states. rev-vdW-DF2's also tested for a magnet, and the other methods have spin only where it found one. Wavenumbers are with the slab held still, so by the reduced mass the stretch of a bond to one of its atoms is too low, by up to about half where that atom is much the lighter. Reactants and products are each at their lowest found, and apart, from runs that aren't among those timed here. Atoms count as bonded within 1.22 times the sum of their covalent radii plus 0.1 Å, and hollows of different stacking aren't told apart.", "search": "The learned potential PET-MAD began 18 scans and 40 guesses with the bonds half made, and refined the lowest, which it also tried at 24 other places. Another learned potential climbed from 32 copies of the lowest tops. DFT tried 1 of the lowest paths, and a lower one may exist. Moves between sites and conformers are taken to be faster than the step. One calculator jumped between all these structures, which is the likely cause of any warning on its trajectory's energy.", "known_errors": ["Against 15 barriers of small molecules on Ru, Rh, Ir and NiAl, derived from measurements (three are those of functionals that match molecular beams, one of them RPBE), the mean absolute error was 0.41 eV (46% of the mean size) in rev-vdW-DF2, 0.50 (55%) in r²SCAN+rVV10, 0.35 (39%) in optB88-vdW and 0.16 (18%) in RPBE. On average rev-vdW-DF2 put the 7 from the gas 0.56 eV (77%) too low, the 5 splittings on the surface 0.29 eV (31%) too low and the 3 recombinations 0.28 eV (22%) too high. In rev-vdW-DF2, 29 differences between them of over 0.2 eV (0.87 on average) were 58% off, and 86% had the right sign. So rev-vdW-DF2 missed our pass mark (0.2 eV and 25%, with differences under 50% off and 85% right in sign). RPBE met it. Trends between faces are barely tested. No measured case had a halogen, a precursor or a large ligand, or was on Mo or a silicide.", "A random 162 steps were searched again on PET-MAD alone, about three times as hard and from another seed. In rev-vdW-DF2 its top was over 0.1 eV lower (about 14% of a typical barrier) in 24, and that much higher in 11. Only 10 of the lower ones were converged saddles that lead to the products, and those were at most 0.5 eV lower.", "As a test of the program alone, VASP made r²SCAN+rVV10 single points on the same structures for 1099 steps of smaller fragments without spin. Its barriers differed from our DFT code's by a mean 0.004 eV (0.6% of their mean size), and by at most 0.03."], "outcome": "The top is a saddle that was converged on DFT's forces, with a negative curvature along its mode. DFT relaxations from its two sides gave the structures before and after it. Those could stop at 0.05 eV/Å, so either may be a shelf and no true minimum. The saddle's mode hardly changes the reacting C–C distance, so it's mainly another motion, such as a turn, a slide or an approach to the slab.", "top_above_the_reactants_eV": {"rev-vdW-DF2": 2.41, "r²SCAN+rVV10": 2.61, "optB88-vdW": 2.3, "RPBE": 2.25, "range": "0.36 eV, 15% of their mean size (0.31 eV without RPBE)"}, "reaction_energy_eV": {"rev-vdW-DF2": 1.33, "r²SCAN+rVV10": 1.43, "optB88-vdW": 1.28, "RPBE": 1.16, "range": "0.27 eV, 21% of their mean size (0.15 eV without RPBE)", "signs": "agree"}, "rates": {"about": "By transition-state theory, at kT/h over the highest in free energy of the top and the two sides, with no tunnelling, diffusion or count of equivalent paths. Where two fragments meet, a constant is per site, and is to be multiplied by both coverages. The adsorbate's atoms vibrate harmonically on a rigid slab, with imaginary modes and those under 50 cm⁻¹ raised to that, which understates the entropy of what is loosely bound.", "°C": [200, 300, 400], "forward": {"rev-vdW-DF2_zero_point_change_to_the_top_eV": -0.07, "rev-vdW-DF2_prefactor_over_the_top_at_300_°C_per_s": "7.0e+13", "log10_rate_constant_per_s": {"rev-vdW-DF2": [-11.2, -6.8, -3.6], "r²SCAN+rVV10": [-13.4, -8.5, -5.1], "optB88-vdW": [-10.0, -5.8, -2.8], "RPBE": [-9.6, -5.4, -2.4], "range": [3.8, 3.1, 2.7], "range_without_RPBE": [3.4, 2.7, 2.3]}}, "backward": {"rev-vdW-DF2_zero_point_change_to_the_top_eV": -0.02, "rev-vdW-DF2_prefactor_over_the_top_at_300_°C_per_s": "5.6e+12", "log10_rate_constant_per_s": {"rev-vdW-DF2": [1.5, 3.5, 4.9], "r²SCAN+rVV10": [0.3, 2.5, 4.1], "optB88-vdW": [2.2, 4.1, 5.4], "RPBE": [1.3, 3.3, 4.7], "range": [1.9, 1.6, 1.3], "range_without_RPBE": [1.9, 1.6, 1.3]}}}, "in_rev-vdW-DF2": {"apart": {"CHCHCHCHC*": "C to 1 Mo and 2 Si; C to 1 Mo; C to 1 Si (×2); C to 2 Si", "CHCHCHCH*": "C to 1 Si; C to 1 Mo; C to 1 Mo and 1 Si", "C*": "C to 1 Mo and 2 Si"}, "along_the_path": {"before": {"eV_against_the_top_on_the_structures_mesh": -2.14, "parting_C1–C2_Å": 1.42, "bonded": "C to 1 Mo and 2 Si; C to 1 Mo; C to 2 Si"}, "top": {"eV_against_the_top_on_the_structures_mesh": 0.0, "parting_C1–C2_Å": 2.89, "bonded": "C to 1 Mo and 2 Si; C to 1 Si (×2)"}, "after": {"eV_against_the_top_on_the_structures_mesh": -0.09, "parting_C1–C2_Å": 2.98, "bonded": "C to 1 Mo and 2 Si; C to 1 Si (×2)"}}, "at_the_top": {"bonds_to_the_slab_Å": {"C1–Si(s)": [1.76, 1.8], "C1–Mo(s)": [2.12], "C2–Si(s)": [1.85], "C8–Si(s)": [1.89]}, "own_bonds_Å": {"C2–H3": 1.09, "C2–C4": 1.4, "C4–H5": 1.1, "C4–C6": 1.42, "C6–H7": 1.1, "C6–C8": 1.41, "C8–H9": 1.1}, "bader_charge_e": -3.5, "bader_charges_e": {"C1": -1.98, "C2": -0.81, "H3": 0.09, "C4": -0.03, "H5": 0.02, "C6": -0.03, "H7": 0.02, "C8": -0.81, "H9": 0.03}, "work_function_eV": {"clean": 4.58, "with_it": 4.53}, "d_band_centre_of_the_bonded_atoms_when_clean_eV": -0.28, "largest_move_of_a_slab_atom_Å": 0.7, "wavenumbers_cm-1": "63i 140 171 229 304 386 420 445 475 575 655 719 762 822 915 925 981 1141 1187 1251 1301 1415 1440 2982 2991 3013 3067", "structure_Å": "C1 0.00 0.00 0.37; C2 -2.60 -0.57 1.50; H3 -1.59 -0.88 1.76; C4 -3.10 0.64 2.03; H5 -4.19 0.72 2.11; C6 -2.43 1.85 2.33; H7 -3.04 2.56 2.89; C8 -1.28 2.41 1.74; H9 -1.12 3.47 2.00; Mo(s) -1.50 -0.11 -1.11; Si(s) 1.03 -1.14 -0.47; Si(s) -0.01 1.79 0.49; Si(s) -3.42 -1.46 0.11"}}, "doubts": ["Some of these results are doubtful; see the notes after them."], "notes_on_the_results": {"doubts": ["CHCHCHCHC* moves an atom of the slab by 1.31 Å, so it doesn't simply lie on the face as that was cut.", "C* moves distant atoms of the slab by up to 0.43 Å, so its energy may include a change of the face itself."]}, "run_times": ["a search for a fragment's poses with the learned potential PET-MAD (93 atoms): 902 s on 16 vCPUs (Intel Xeon).", "a search for a step's saddles with the learned potential PET-MAD (93 atoms): 799 s on 16 vCPUs (AMD EPYC).", "rev-vdW-DF2 search for a saddle and its ends in our DFT code, with the learned potential PET-MAD choosing the steps (93 atoms): 437 s on 16 vCPUs (AMD EPYC).", "rev-vdW-DF2 relaxation of a slab in our DFT code (84 atoms): 23 s on 16 vCPUs (AMD EPYC).", "rev-vdW-DF2 single point on a slab in our DFT code, with a search for lower electronic states, 3 runs (84 to 93 atoms): 16 to 495 s each on 16 vCPUs (AMD EPYC, Intel Xeon).", "r²SCAN+rVV10 single point on a slab in our DFT code, with a search for lower electronic states, 2 runs (84 to 93 atoms): 92 to 102 s each on 16 vCPUs (AMD EPYC).", "optB88-vdW single point on a slab in our DFT code, with a search for lower electronic states, 2 runs (84 to 93 atoms): 29 to 42 s each on 16 vCPUs (AMD EPYC).", "RPBE single point on a slab in our DFT code, with a search for lower electronic states, 2 runs (84 to 93 atoms): 41 to 94 s each on 16 vCPUs (AMD EPYC, Intel Xeon).", "searches for saddles and their ends with a learned potential, and not DFT (93 atoms): 10 s on one shared H100.", "rev-vdW-DF2 force constants of an adsorbate by finite differences in our DFT code, 2 runs (93 atoms): 390 to 459 s each on 16 vCPUs (AMD EPYC)."]}